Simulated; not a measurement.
{"formula": "SrCa2AsN", "space_group": "P4/mmm", "property": "effective masses", "method": {"name": "r²SCAN without spin–orbit coupling or phonons, as the bare bands' conductivity masses, averaged over each edge's carriers at 300 K", "program": "The DFT code and BoltzTraP2 26.3.1", "known_error": "In our tests against HSE06 with spin–orbit coupling, r²SCAN's mean masses were 8% off for the electrons of 12 semiconductors and 13% off for the holes of nine, which were mostly too light."}, "notes": ["A carrier's mass is the harmonic mean over directions.", "The distance to the next band is the least at one k-point, among the states within 0.1 eV of the edge."], "structure": {"cell": {"a": 4.767, "c": 5.061}, "sites": [["Sr", "1a", 0, 0, 0], ["Ca", "2e", 0, 0.5, 0.5], ["As", "1c", 0.5, 0.5, 0], ["N", "1b", 0, 0, 0.5]], "relaxed_in": "r²SCAN", "starting_structure": "a calculated one from the Alexandria database"}, "values": {"electron_mass_mₑ": 0.25, "electron_masses_by_direction_mₑ": {"in the ab plane": 0.71, "along c": 0.11}, "electron_density_of_states_mass_mₑ": 0.35, "effective_density_of_conduction_states_at_300_K_per_cm3": 5.2e+18, "conduction_bottom_at": "Γ", "distance_to_the_next_conduction_band_eV": 0.18, "hole_mass_mₑ": 0.33, "hole_masses_by_direction_mₑ": {"in the ab plane": 0.64, "along c": 0.17}, "hole_density_of_states_mass_mₑ": 0.36, "effective_density_of_valence_states_at_300_K_per_cm3": 5.5e+18, "valence_top_at": "Γ", "distance_to_the_next_valence_band_eV": 0.12}, "ground_state": {"method": "r²SCAN", "program": "dft", "energy_above_hull_meV_per_atom": 32, "magnetic_order": "none"}, "notes_on_the_results": {"notes": ["The remaining notes are on the crystal's structure and ground state.", "At its size, the gap in r²SCAN is typically 20 to 40% too narrow, by our tests, and can be under half the real one."]}, "run_times": {"this_property": ["r²SCAN single point with band energies, 6 runs (5 atoms, 192 k-points): from 8 s (bands at 58 k-points) to 15 s (bands at 67 k-points) on 4 vCPUs (AMD EPYC), summing to 66 s.", "BoltzTraP2, band interpolation and Boltzmann transport (5 atoms, 5 bands, 330 irreducible k-points): 13 s on 4 vCPUs (AMD EPYC).", "Together these used 5.3 vCPU-minutes."]}}